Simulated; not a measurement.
{"property": "capture of carriers at a defect's level", "host": "wurtzite GaN", "formula": "GaN", "space_group": "P6_3mc", "defect": "an interstitial Fe", "symbol": "Fe_i", "level": "(+3/+2)", "series": ["Capture at the levels of Fe_i in wurtzite GaN", "Capture at the (+3/+2) level of Fe_i in wurtzite GaN, alone and with a neighbouring defect", "Capture at the (+3/+2) level of interstitials in wurtzite GaN", "Capture at the (+3/+2) level of interstitial Fe, in several hosts"], "method": "Every value is calculated by DFT, and not measured, in our plane-wave PAW DFT code. Each is under its method's name: the screened hybrid HSE06; DD-r²SCAN, which is r²SCAN with a share of 1/ε∞ = 0.184 of unscreened exact exchange; the middle-range hybrid HISS; or plain r²SCAN, whose gap is too narrow. The cell has 156 sites, on r²SCAN's lattice, with one mean-value k-point and smooth cutoffs centred on 480 eV (HSE06 and HISS) and 510 eV (DD-r²SCAN and r²SCAN). Each charge's start came from a search of many sites, shapes and spins in r²SCAN and HSE06. HSE06 relaxed those starts. To find two states that a downhill path joins, one charge's structure is then given the other charge and relaxed. Each method relaxed both states at those spins, and followed each along the line through the minima, with closed shells kept unpolarised. Lower electronic states were searched for at both minima's structures, and not at the other points. The points take a looser SCF tolerance than the default, which moved a test's energy by under 0.2 meV. Where the carrier leaves its orbital on the defect, the difference of the two curves is extended as a straight line. Levels have Kumagai and Oba's correction (Phys. Rev. B 89, 195205), and count from that method's own band edges. The ions beyond the cell are added, as a second vibration that a point charge displaces, to the relaxation energies, Huang–Rhys factors, light, barriers and cross-sections. Cross-sections follow Alkauskas, Yan and Van de Walle (Phys. Rev. B 90, 075202), on each method's anharmonic curves. All take HSE06's electron–phonon coupling with the bands within 26 meV of the edge, uncorrected for the cell's charge, and a point charge's Sommerfeld factor at HSE06's harmonic mean mass. That analysis is by our own code. There is no spin–orbit coupling, dispersion term, vibrational entropy or narrowing of the gap by vibrations.", "lab_check": {"result": "This kind missed most of the marks that were set before it was compared with measurements. Only its levels passed. The figures are HSE06's, mostly for Si, Ge and GaN, and no gate oxide or silicon nitride was checked.", "levels": "Passed in HSE06 and DD-r²SCAN, and missed in the other two. 55 of 57 were found, and missed by 0.13 eV on average (10% of the gap), and by up to 0.67. DD-r²SCAN's missed by 0.13, HISS's by 0.18 and r²SCAN's by 0.28. Differences within a host missed by 0.14 eV, which is 90% of their mean size, though those over 0.2 eV had the right sign in 93% of pairs. The only three in oxides (Ga₂O₃ and ZnO) were all about 0.4 eV too shallow (34 to 71% of their depth). HSE06's gaps of GaN and AlN are 8% too narrow, and the other hybrids' 5 to 16% too wide. Oxides' gaps may be further off.", "relaxation_energies": "Missed. 20 were too large by 0.17 eV on average (53% of the measured mean), as an offset and not a factor, and the other hybrids' were larger still. In GaN about 0.07 eV of that comes from how the measured ones are defined. Changes within a host were good to 28%, and those over 0.1 eV had the right sign in 96% of pairs. Ten phonon energies were 37% too low, largely as they leave out the ions beyond the cell.", "light": "Missed. All 16 energies were too low, by 0.45 eV on average (17%; DD-r²SCAN's missed by 12% and HISS's by 11%) and by up to 1.3 in ZnO, though changes over 0.2 eV within a host all had the right sign. Ten widths in GaN were within 11% on average, but their order was unreliable.", "cross_sections": "Missed badly. 30 of 44 got a value. The 16 that release under three times their relaxation energy were off by a median factor of 10, and by up to 10⁵. The other 14 were off by a median factor of about 6,000, and by up to 10¹⁰ or more, nearly all too low, as were all 7 at attractive centres.", "barriers": "Missed. The cross-sections' own had a value for only 11, which missed by 0.02 eV on average, or as much as their size. Of the 16 classical barriers on the curves, 8 were under 0.1 eV, and the rest were 0.12 to 2.3 eV. So a high barrier or a small cross-section here doesn't show that the real capture is slow."}, "known_error": "A random sample, of 69 levels of 25 defects, was repeated in HSE06 in a cell about twice as large, at one k-point. In gaps over 2 eV the levels moved by 0.3% of the gap on average, the relaxation energies by 1.5% of their mean and the barriers by 5% of theirs. In narrower gaps those were 1.3%, 7% and 27%, the last mostly in a few cases. Cross-sections typically moved under twofold, but at worst by over 10⁵ (in Ge). By the later, fuller set of those repeats, about one in nine distances between the minima, and one in seven Huang–Rhys factors, moved by 10% or more. Searching 26 crossings in all coordinates changed their barriers by about 20% of their mean, and lowered 5 by over 0.1 eV. In a small cell, VASP's HSE06 repeated 172 sums of the two relaxation energies to 0.3% of their mean in the wider gaps, and to 0.5% in the narrower. In one more it ended in another electronic state, and was 55% higher. A barrier that rests on an extended curve is rough. Searching 47 defects again, with three times the random moves, found a state that was over 0.1 eV lower at 5 of their 154 stable charges (3%), all in oxides.", "definitions": "Q is the mass-weighted distance along the straight line from the higher charge's minimum (x = 0) to the lower's (x = 1). A charge's relaxation energy is its energy at the other's structure above its own minimum. Its phonon energy is from the cell's curvature along Q about that minimum, and its Huang–Rhys factor counts the phonons in its relaxation. A barrier on the curves is the least classical energy at which the two states meet, with the carrier at its band's edge. Tunnelling or a crossing off the line can make a real activation energy far lower, and a repulsive centre's field adds to it. Marcus's is (released − λ)²/4λ, for the mean relaxation energy λ, where the two are within twofold. A capture is inverted if it releases more than the final charge's relaxation energy. Light's energies are vertical ones, between the level and that band's edge. They're given where they lie in the gap and both charges keep the carrier on the defect, and don't show that it glows. A width is at half height, for a Gaussian. It takes one vibration along the line for all those in the cell, and so is narrower than they would give wherever soft and stiff ones both take part. A cross-section is for direct capture by many phonons alone, into one final structure, and is the coefficient over √(3kT/m), with the density-of-states mass. It leaves out capture through excited or hydrogen-like states, other vibrations, Auger capture and light, so a real one can be far larger. The carrier is taken to be in its band, though many oxides trap holes by themselves. A host's atom between the sites, with an empty site beside it, has sometimes just swung aside by about 1 Å, with its bonds whole. A small v is a vacancy.", "notes_with_values_in_HSE06_unless_they_name_another_method": ["Some of these results are doubtful; see the notes after them."], "band_gap_eV": {"HSE06": 3.21, "DD-r²SCAN": 3.69, "HISS": 4.06, "r²SCAN": 2.36}, "level_above_valence_band_eV": {"HSE06": 0.16, "DD-r²SCAN": 0.45, "HISS": 0.18, "r²SCAN": -0.1}, "distance_between_the_minima_u½Å": {"HSE06": 1.62, "DD-r²SCAN": 1.8, "HISS": 1.36, "r²SCAN": 2.39}, "longest_move_of_an_atom_Å": {"HSE06": 0.14, "DD-r²SCAN": 0.16, "HISS": 0.09, "r²SCAN": 0.24}, "part_of_each_relaxation_energy_from_ions_beyond_the_cell_eV": 0.14, "states": [{"charge": 3, "net_spin_μB": 5, "structure_in_HSE06": "One Fe lies between the sites, with 3 N at 1.94 Å and 6 Ga at 2.43 to 2.54 Å.", "relaxation_energy_eV": {"HSE06": 0.53, "DD-r²SCAN": 0.56, "HISS": 0.56, "r²SCAN": 0.54}, "phonon_energy_meV": {"HSE06": 35, "DD-r²SCAN": 33, "HISS": 43, "r²SCAN": 25}, "Huang_Rhys_factor": {"HSE06": 13.0, "DD-r²SCAN": 14.0, "HISS": 11.0, "r²SCAN": 17.0}}, {"charge": 2, "net_spin_μB": 4, "structure_in_HSE06": "One Fe lies between the sites, with 3 N at 1.95 Å and 6 Ga at 2.45 Å.", "relaxation_energy_eV": {"HSE06": 0.51, "DD-r²SCAN": 0.54, "HISS": 0.57, "r²SCAN": 0.51}, "phonon_energy_meV": {"HSE06": 36, "DD-r²SCAN": 33, "HISS": 45, "r²SCAN": 25}, "Huang_Rhys_factor": {"HSE06": 12.0, "DD-r²SCAN": 13.0, "HISS": 11.0, "r²SCAN": 16.0}}], "electron_capture": {"reaction": "Fe_i(+3) + e⁻ → Fe_i(+2)", "centre": "attractive", "energy_released_eV": {"HSE06": 3.05, "DD-r²SCAN": 3.24, "HISS": 3.88, "r²SCAN": 2.47}, "barrier_rests_on_an_extended_curve_in": "HSE06, DD-r²SCAN, HISS and r²SCAN", "barrier_on_the_curves_eV": {"HSE06": "over 2.5", "DD-r²SCAN": "over 2.5", "HISS": "over 2.5"}, "Marcus's_barrier_eV": {"HSE06": "over 2.5", "DD-r²SCAN": "over 2.5", "HISS": "over 2.5", "r²SCAN": 1.8}, "emitted_light_eV": {"HSE06": 2.54, "DD-r²SCAN": 2.7, "HISS": 3.31, "r²SCAN": 1.96}, "its_width_at_0_K_eV": {"HSE06": 0.37, "DD-r²SCAN": 0.37, "HISS": 0.42, "r²SCAN": 0.33}, "doubts_on_the_cross_section": "In HSE06 the capture releases over three times its relaxation energy, where one vibration gives far too little, and other routes usually take over. An attractive centre often captures much faster through its hydrogen-like states.", "direct_multiphonon_cross_section_at_300_K_cm²": {"HSE06": "under 1e-24", "DD-r²SCAN": "under 1e-24", "HISS": "under 1e-24", "r²SCAN": "under 1e-24"}, "in_HSE06": {"coupling_eV_per_u½Å": 0.022, "coupling_taken_at": "Fe_i(+2)", "Sommerfeld_factor_at_300_K": 22.0}}, "hole_capture": {"reaction": "Fe_i(+2) + h⁺ → Fe_i(+3)", "centre": "repulsive", "energy_released_eV": {"HSE06": 0.16, "DD-r²SCAN": 0.45, "HISS": 0.18, "r²SCAN": -0.1}, "barrier_on_the_curves_eV": {"HSE06": 0.06, "DD-r²SCAN": 0.01, "HISS": 0.07}, "Marcus's_barrier_eV": {"HSE06": 0.06, "DD-r²SCAN": 0.0, "HISS": 0.07, "r²SCAN": 0.19}, "absorbed_light_that_frees_the_carrier_eV": {"HSE06": 0.68, "DD-r²SCAN": 0.99, "HISS": 0.75, "r²SCAN": 0.4}, "doubts_on_the_cross_section": "The coupling along the line is very weak, as it is where symmetry forbids it, so other vibrations, or a band just past the edge, may carry the capture. With the coupling at Fe_i(+2) instead, HSE06 gives 3.3e-24 cm². A point charge overstates the repulsion of so heavy or weakly screened a carrier.", "direct_multiphonon_cross_section_at_300_K_cm²": {"HSE06": 6.4e-23, "DD-r²SCAN": 7.9e-22, "HISS": 4.2e-23, "r²SCAN": "under 1e-24"}, "its_range_among_the_hybrids_in_decades": 1.3, "in_HSE06": {"coupling_eV_per_u½Å": 0.0011, "coupling_taken_at": "Fe_i(+3)", "Sommerfeld_factor_at_300_K": 7.2e-05, "coefficient_at_300_K_cm³_per_s": 6.4e-16, "cross_section_cm²": {"150 K": 2e-24, "450 K": 3.3e-22}, "its_activation_energy_near_300_K_eV": 0.12}}, "agreement_between_methods": {"the_level_lies": {"in the gap's lower half": "HSE06, DD-r²SCAN and HISS", "outside the gap": "r²SCAN"}, "the_lower_barrier_on_the_curves_is": {"the hole's": "HSE06, DD-r²SCAN, HISS and r²SCAN"}, "the_electron's_capture_is": {"inverted": "HSE06, DD-r²SCAN, HISS and r²SCAN"}, "the_hole's_capture_is": {"not inverted": "HSE06, DD-r²SCAN, HISS and r²SCAN"}, "range_of_λ_among_the_hybrids_as_percent_of_its_mean": 8}, "atoms_in_HSE06": {"orbital_that_takes_the_carrier": "By Löwdin's projections at x = 0.5 and one k-point, which can make like atoms differ, it has 73% on Fe1 (mostly d), and 1% on the half of the atoms that is furthest from the defect.", "bonds_and_near_distances_that_change_most_Å_from_+3_to_+2": ["N4–Fe1 2.524 → 2.663", "N5–Fe1 2.526 → 2.663", "N6–Fe1 2.531 → 2.665", "Ga6–Fe1 2.544 → 2.451", "Ga4–Fe1 2.541 → 2.449", "Ga5–Fe1 2.542 → 2.450"], "columns": "atom | place at x = 0, in Å from the defect's middle | move to x = 1, in Å | moments at x = 0 and 1, in μB | Bader charges likewise", "nearest_atoms": ["Fe1 | 0.00 0.00 0.00 | 0.00 0.00 0.14 | 3.73 3.24 | 1.39 1.05", "N1 | -1.54 0.89 0.77 | -0.06 0.03 0.00 | 0.22 0.14 | -1.63 -1.66", "N2 | 1.54 0.89 0.77 | 0.06 0.03 0.01 | 0.22 0.14 | -1.63 -1.66", "N3 | 0.00 -1.78 0.77 | 0.00 -0.07 0.00 | 0.22 0.14 | -1.63 -1.66", "Ga1 | -1.74 1.01 -1.37 | 0.04 -0.02 0.05 | 0.02 0.02 | 1.64 1.64", "Ga2 | 1.75 1.00 -1.36 | -0.04 -0.02 0.05 | 0.02 0.02 | 1.64 1.64", "Ga3 | 0.00 -2.01 -1.36 | 0.00 0.04 0.05 | 0.02 0.02 | 1.64 1.64", "N4 | -1.56 -0.90 -1.76 | -0.03 -0.01 -0.03 | 0.07 0.03 | -1.66 -1.67", "N5 | 0.00 1.81 -1.76 | 0.00 0.03 -0.03 | 0.07 0.03 | -1.66 -1.67", "N6 | 1.57 -0.91 -1.77 | 0.03 -0.01 -0.02 | 0.07 0.03 | -1.66 -1.67", "Ga4 | 1.73 -1.00 1.57 | 0.00 0.00 -0.01 | 0.02 0.01 | 1.65 1.64", "Ga5 | -1.73 -1.00 1.57 | 0.01 0.00 -0.01 | 0.02 0.01 | 1.65 1.64", "Ga6 | 0.00 2.00 1.57 | 0.00 -0.01 -0.01 | 0.02 0.01 | 1.65 1.64"]}, "curves_in_HSE06": {"columns": "x | Q in u½Å | the cell's energy in eV above its own minimum, of Fe_i(+3) | of Fe_i(+2). Brackets mark a point that the curve leaves out, as one charge's electrons are changing their state there or before it, and a dash one that wasn't obtained.", "points": ["-2.64 | -4.28 | 2.599 | –", "-1.94 | -3.13 | 1.398 | –", "-1.26 | -2.04 | 0.598 | (1.692)", "-0.61 | -0.98 | 0.139 | 0.920", "0.00 | 0.00 | 0.000 | 0.370", "0.25 | 0.40 | 0.024 | 0.212", "0.50 | 0.81 | 0.095 | 0.096", "0.75 | 1.21 | 0.215 | 0.024", "1.00 | 1.62 | 0.382 | 0.000", "1.60 | 2.59 | 0.984 | 0.149", "2.20 | 3.56 | (1.588) | 0.612", "2.80 | 4.53 | – | 1.410", "3.41 | 5.52 | – | 2.607"]}, "host_crystal": {"primitive_cell_Å": ["3.1839 0.0000 0.0000", "-1.5920 2.7574 0.0000", "0.0000 0.0000 5.1846"], "supercell_matrix": [[3, -1, 1], [-2, -3, 2], [1, -2, -2]], "nearest_image_Å": 12.6, "means_over_directions_in_r²SCAN": {"optical_permittivity": 5.43, "static_permittivity": 9.95, "mean_longitudinal_optical_phonon_meV": 91}, "masses_of_one_band_and_valley_in_HSE06": {"electron": {"density_of_states": 0.2, "harmonic_mean": 0.2}, "hole": {"density_of_states": 1.4, "harmonic_mean": 0.51}}}, "notes_on_the_results": {"notes_with_values_in_HSE06_unless_they_name_another_method": ["In r²SCAN the level lies outside the gap, so one of the two charges would give up its carrier to a band."]}, "run_times": ["HSE06 relaxation and search for lower electronic states in our DFT code, 3 runs (157 atoms): 33 to 46 s each on one H100.", "HSE06 in our DFT code: both charges' relaxations, the points of both curves, and the searches for lower electronic states (157 atoms): 277 s on one H100.", "HSE06 relaxation of the perfect supercell, and band edges in the primitive cell, in our DFT code (156 atoms): 19 s on one H200.", "HSE06 electron–phonon couplings with the band edges in our DFT code (157 atoms): 165 s on one H100.", "DD-r²SCAN in our DFT code: both charges' relaxations, the points of both curves, and the searches for lower electronic states (157 atoms): 302 s on one H100.", "DD-r²SCAN relaxation of the perfect supercell, and band edges in the primitive cell, in our DFT code (156 atoms): 17 s on one H200.", "HISS in our DFT code: both charges' relaxations, the points of both curves, and the searches for lower electronic states (157 atoms): 340 s on one H100.", "HISS relaxation of the perfect supercell, and band edges in the primitive cell, in our DFT code (156 atoms): 28 s on one H200.", "r²SCAN in our DFT code: both charges' relaxations, the points of both curves, and the searches for lower electronic states (157 atoms): 933 s on 32 vCPUs (AMD EPYC).", "r²SCAN relaxation of the perfect supercell, and band edges in the primitive cell, in our DFT code (156 atoms): 12 s on one H200."]}